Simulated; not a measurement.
{"formula": "Bi2(SO4)(TeO3)2", "space_group": "C2/c", "property": "Bader charges", "method": {"name": "r²SCAN, with Bader's analysis of the density", "program": "our DFT code", "known_error": "In our tests on over 100 crystals, our DFT code's and VASP's mean charges of an element differed by 0.01 e in the median, and by about 0.3 e at most, in perchlorates, where our DFT code's match a calculation with all the electrons."}, "notes": ["Sites are numbered by element in the order of the structure's list, and are given only where an element's atoms differ by 0.05 e or more.", "A Bader charge is not an oxidation state: in a salt it's usually smaller, and in an alloy it also counts how the atoms share the space.", "Our own script averages the atoms' charges, and gives any maximum of the density on a bond between two like atoms of a non-metal or metalloid to those atoms.", "The values leave out spin–orbit coupling.", "The remaining notes are on the crystal's structure and ground state.", "With spin–orbit coupling a gap in r²SCAN is usually too narrow, so it needn't be nearer the real one than the gap without."], "values": {"mean_charges_e": {"Bi": 2.1, "Te": 2.4, "S": 4.05, "O": -1.31}, "charges_of_unlike_sites_e": {"O1": -1.42, "O2": -1.43, "O3": -1.24, "O4": -1.21, "O5": -1.23}, "mean_basin_volumes_Å3": {"Bi": 18.2, "Te": 18.1, "S": 3.6, "O": 14.8}}, "structure": {"cell": {"a": 15.829, "b": 7.563, "c": 8.117, "beta": 112.79}, "sites": [["Bi", "8f", 0.1814, 0.1479, 0.1436], ["Te", "8f", 0.1139, 0.4263, 0.4647], ["S", "4e", 0, 0.8979, 0.25], ["O", "8f", 0.0128, 0.214, 0.9083], ["O", "8f", 0.0833, 0.0093, 0.2988], ["O", "8f", 0.1244, 0.3703, 0.2461], ["O", "8f", 0.1957, 0.2665, 0.6218], ["O", "8f", 0.2013, 0.3879, 0.0056]], "relaxed_in": "r²SCAN", "starting_structure": "a calculated one from the Materials Cloud three-dimensional crystals database, as copied in the data set Massive Atomic Diversity"}, "ground_state": {"method": "r²SCAN", "program": "our DFT code", "energy_above_hull_meV_per_atom": 0, "magnetic_order": "none"}, "notes_on_the_results": {"notes": ["The remaining notes are on the crystal's structure and ground state.", "Without spin–orbit coupling, a wide gap in r²SCAN of an oxide of Bi is typically within about 10% of the measured edge of absorption."]}, "run_times": {"this_property": ["Our DFT code, r²SCAN single point with Bader charges (30 atoms, 96 k-points): 22 s on 16 vCPUs (Intel Xeon)."]}}